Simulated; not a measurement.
{"formula": "GdAgSi", "space_group": "P-62m", "property": "barrier to an atom's migration", "of": {"atom": "Gd", "mechanism": "vacancy", "path": "the easiest that leads in all three directions"}, "method": {"name": "r²SCAN in a supercell, on paths from nudged elastic bands in the learned potential PET-OMat", "program": "The DFT code, with UPET 0.3.1 and ASE 3.30 for the paths", "known_error": ""}, "notes": ["The barrier is the least energy, above the lowest form of one isolated vacancy, at which the hops that were found join into one network in three directions. The energy to make the vacancy, its binding to other defects, and zero-point motion are left out.", "The supercell has 108 atoms and repeats every 12.7 Å, with the crystal's lattice held. The vacancy is neutral, since the crystal is a metal.", "The potential's own figures and the size corrections come from structures that the learned potential PET-OMat relaxed and DFT didn't. The potential was trained on PBE.", "Each energy has its own size correction, for the strain between the defect and its periodic copies, which the potential finds in a cell of 324 atoms.", "The search follows a limited number of forms and hops, and can miss a lower path.", "Fixed settings of the search for hops, unless a run says otherwise: BFGS relaxes the defect's forms to 0.015 eV/Å or for 150 steps, whichever comes first. Each hop is first relaxed halfway along, in up to 5 of the roomiest ways past the atoms in between. Only hops that may bear on a barrier, and a few more, get a band, by one of those ways. Another way gets one only if its middle lies below that band's top, so a lower way can be missed. A band starts with 5 to 9 images between its ends, and has springs of 1 eV/Å² and the improved tangent. FIRE moves it to 0.3 eV/Å or for 25 steps, and then, with its top image climbing and looser limits for the others, to 0.04 eV/Å or for 80 steps. A band that passes a resting place is split there. A top image that hasn't settled is then moved on its own, by BFGS. A hop is given up if its ends relax to other places, if over 0.12 eV/Å is left on its top image, or if an atom jumps over 2.2 Å between images. In a larger cell BFGS relaxes each form and saddle to 0.01 eV/Å or for 110 steps, with a saddle kept from moving along its unstable mode, or along its band if none is found. It counts as lost there if its fastest atom's distance to one of its 4 nearest neighbours changes by over 0.3 Å. Any band still running 120 minutes into the search is stopped, and so is any relaxation at 180 minutes.", "Fixed settings of the denser bands in PET-OMat: up to 12 hops that still have no saddle, and may decide the easiest path or the barrier that was asked for, get such bands from two starts, and keep the lower. Those have 7 to 35 images between their ends, whatever number the run has set, and springs of 5 eV/Å². FIRE moves them whole for up to 250 steps, and only then do their top images climb, by BFGS. They are given up 220 minutes into the search, and in this potential the search's other two limits on time are 180 minutes longer than usual.", "Fixed settings of DFT's correction of a hop: it takes up to 10 quasi-Newton steps, which start from the potential's force constants and move no atom over 0.2 Å. They end once the next is predicted to change the energy by under 0.02 eV, or 0.06 after the last that is allowed, and that change is added. A saddle whose first forces reach 0.15 eV/Å (rms) is also tested by a step off it, if any step is left.", "The remaining notes are on the crystal's structure and ground state.", "r²SCAN can choose the wrong magnetic order in a metal."], "caution": "Some of these results are doubtful; see the notes after them.", "structure": {"cell": {"a": 7.087, "c": 4.226}, "sites": [["Gd", "3f", 0.4173, 0, 0], ["Ag", "3g", 0.7512, 0, 0.5], ["Si", "1a", 0, 0, 0], ["Si", "2d", "1/3", "2/3", 0.5]], "relaxed_in": "r²SCAN", "starting_structure": "a calculated one from the Materials Project"}, "values": {"barrier_in_all_three_directions_eV": 3.18, "hops_calculated_in_DFT": [{"between": "two Gd sites", "length_Å": 4.23, "direction": "along c", "saddle_above_the_lowest_form_eV": 3.18}], "neighbours_of_the_moving_atom": {"at_the_limiting_saddle": "2 Si at 2.68 Å and 3 Ag at 2.78 to 3.00 Å", "nearest_other_atom_there": "Si at 3.21 Å", "nearest_Si_there_had_they_not_moved": "2.29 Å", "nearest_Si_when_it_is_on_its_lattice_site": "5 at 2.96 to 3.00 Å"}, "size_correction_in_the_barrier_eV": -0.04, "by_the_learned_potential_alone": {"barrier_in_all_three_directions_eV": 3.26, "energies_along_the_limiting_hop_without_size_correction_eV": [0.0, 0.5, 1.63, 2.91, 3.29, 2.97, 1.89, 0.6, 0.0], "limiting_hop_bows_by_Å": 0.4}}, "ground_state": {"method": "r²SCAN", "program": "dft", "energy_above_hull_meV_per_atom": 0, "magnetic_order": "antiferromagnetic", "kind_of_order_is_decided_in_this_method": false}, "notes_on_the_results": {"notes": ["The path also needs 1 other kind of hop, with a lower saddle, which this calculation left to the potential. Only hops between Gd's own sites were tried, though in an alloy a path through another element's may be lower.", "The supercell's net moment is 7.3 μB with the vacancy at rest, and 7.1 at the saddle, where the moving Gd has 7.0. Each was started from one pattern of spins, and other states of the spins or orbitals, which weren't searched, could shift the barrier. Hops that differ only in the spins of their two sites count as one, so another of them may be lower.", "On the potential's vacancy and saddle, r²SCAN found forces of 0.05 eV/Å (rms). Relaxing them in r²SCAN moved atoms by up to 0.07 Å. That took 1 step for the vacancy and 1 step for the saddle.", "Of 4 candidate hops, the potential has a finished band for 2. The search dropped 1 of the 4 beforehand, for lying over about 5 eV halfway or for sliding to another resting place. With no correction for the cell's size, it has the limiting hop's top at 3.29 eV. The lowest hop that this calculation left to the potential is one of 3.69 Å in the ab plane, with its top at 2.08 eV. Those with no finished band include one of 5.12 Å along ⟨1 −1 0⟩, whose roughly relaxed middle lies at 4.74 eV.", "The easiest path, which crosses the crystal in the ab plane, takes 2.03 eV, by a calculation that rests partly on structures which only the potential relaxed.", "For such a defect a potential can be much farther from DFT than for a simple ion in a salt. The potential's own barrier is rough, as any over 3 eV is, since a potential learns few cells that are so squeezed. PET-OMat takes no spins as input, and learned mostly from parallel ones.", "In the supercell the potential has 2.08 eV for the saddle that limits its own easiest path, and on the same structures, with no atom moved, a second potential, MACE-MPA-0, has 1.99 eV.", "The remaining notes are on the crystal's structure and ground state.", "Learned potentials relaxed some other structures of this formula and put them higher, and DFT didn't calculate them, so one may still be lower.", "The magnetic order is undecided, since the lowest states are too close to rank with confidence."]}, "run_times": {"this_property": ["The learned potential PET-OMat, relaxations and nudged elastic bands for a vacancy's hops, then single points of the smaller cell in MACE-MPA-0 (107 atoms, at least 2 paths, minima and saddles relaxed again with 323 atoms): 2.5 min on 16 vCPUs (AMD EPYC).", "The learned potential PET-OMat, finite-difference Hessian to precondition DFT's steps, 2 runs (107 atoms): 73 to 98 s each on 4 vCPUs (AMD EPYC).", "r²SCAN single point, 4 runs (107 atoms, 36 k-points, spin-polarised): 13 to 18 min each on 16 vCPUs (Intel Xeon), summing to 57 min.", "Together these used 16 vCPU-hours."]}}